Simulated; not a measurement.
{"formula": "RbNaHfCl6", "space_group": "P-31c", "property": "refractive index and optical absorption", "method": {"name": "r²SCAN+rVV10 by independent particles, moved to HSE06's gap, without excitons, local fields, phonons or spin–orbit coupling", "program": "dft", "known_error": "In our tests on 54 crystals with direct gaps over 1.2 eV, it missed the refractive index measured below the gap by 3% on average, while Abbe numbers were about a quarter too high, and absorption near the edge was often only half the measured."}, "notes": ["The onsets rest on HSE06's gap, which is too narrow in such halides, and leave out excitons, which lower a real edge and so take back part of that error. In our tests on five, that gap lay from 1.5 eV under the measured edge of absorption to 0.3 above it.", "The remaining notes are on the crystal's structure and ground state.", "The gap of a halide in r²SCAN+rVV10 is typically 25 to 35% too narrow, by our tests."], "caution": "Some of these results are doubtful; see the notes after them.", "values": {"refractive_index_at_long_wavelengths": 1.65, "electronic_permittivity": 2.74, "refractive_index_at_589_nm": 1.68, "birefringence_at_long_wavelengths": 0.0, "birefringence_at_589_nm": 0.0, "abbe_number": 35, "onset_of_direct_absorption_at_1_per_μm_eV": 5.84, "onset_above_band_gap_eV": 0.03, "onset_of_direct_absorption_at_10_per_μm_eV": 5.93, "direct_absorption_at_589_nm_per_μm": 0, "efficiency_of_an_ideal_solar_cell_0.5_μm_thick_by_direct_absorption_percent": 0.0}, "structure": {"cell": {"a": 6.89, "c": 13.55}, "sites": [["Rb", "2b", 0, 0, 0], ["Na", "2c", "1/3", "2/3", 0.25], ["Hf", "2d", "2/3", "1/3", 0.25], ["Cl", "12i", 0.033, 0.3882, 0.6444]], "relaxed_in": "r²SCAN+rVV10", "starting_structure": "a calculated one from the Alexandria database"}, "ground_state": {"method": "r²SCAN+rVV10", "program": "dft", "energy_above_hull_meV_per_atom": 38, "magnetic_order": "none"}, "notes_on_the_results": {"notes": ["Every transition is moved up by 0.97 eV, which makes the least direct gap 5.84 eV, as in HSE06. The band gap in HSE06 is 5.82 eV, and without phonons nothing is absorbed between the two.", "The transition across r²SCAN+rVV10's least direct gap, at Γ, is weak: its Kane energy 2|p|²/m is 0.04 eV, as a mean over polarisations (0.06 across c and 0.00 along c). That is summed over the 2 transitions within about 0.03 eV of the lowest. The first transition at that point whose mean Kane energy is 1 eV or more lies 0.18 eV higher. But absorption is strong just above that gap, so the transition across the least direct gap doesn't describe the edge.", "Up to 13 eV, the mean ε₂, smoothed by 0.1 eV, has peaks of 6.9 at 6.4 eV, 3.4 at 8.8 eV and 3.7 at 9.9 eV.", "Spin–orbit coupling, which is left out, narrows the least direct gap by 0.09 eV, and may move the onsets by as much."]}, "run_times": {"this_property": ["HSE06 single point with band energies (18 atoms, 12 k-points, bands at 3 k-points): 29 s on 16 vCPUs (AMD EPYC).", "r²SCAN+rVV10 single point with independent-particle optics (18 atoms, 32 k-points, 193 bands, k·p interpolation between the k-points): 41 s on 4 vCPUs (AMD EPYC).", "r²SCAN+rVV10 single point with independent-particle optics (18 atoms, 32 k-points, 1 k-point for the optics, 63 empty bands): 44 s on 4 vCPUs (AMD EPYC).", "Together these used 13 vCPU-minutes."]}}